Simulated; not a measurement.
{"formula": "GeSi2As3", "space_group": "C2/m", "property": "Seebeck coefficient against doping and temperature", "of": {"carriers": "holes"}, "method": {"name": "Boltzmann equation at a constant relaxation time, on r²SCAN's bands with spin–orbit coupling and without rVV10", "program": "The DFT code and BoltzTraP2 26.3.1", "known_error": "In our tests on 18 doped crystals with gaps under 1 eV in r²SCAN, it missed 76 measured coefficients by 24 μV/K in the median, and nine in ten by under 100. Our checks add no k-points between the lines that a note describes, so a value can occasionally be off by several times what they show, above all where many bands cross near an edge, as in a supercell."}, "notes": ["Each mass is that of one parabolic band with as many holes and the same conductivity or Seebeck coefficient. Those are of the holes alone, and count the undoped crystal's own among them.", "While one sign of carrier conducts, the coefficient depends on how the relaxation time changes with energy, and not on its length. The second set of values has scattering in proportion to the density of states, which in doped crystals missed measurements by more, nearly always falling short, and sometimes had the wrong sign.", "The highest power factor is sought among the dopings of 10¹⁷ to 10²¹ per cm³ that give the coefficient the carriers' own sign, and leave the Fermi level within 0.5 eV of the gap.", "Doping only moves the Fermi level in the static crystal's bands, which is crude at 10²¹ per cm³. Phonon drag and polarons are left out, and whether the crystal can be so doped or so heated isn't calculated."], "caution": "Some of these results are doubtful; see the notes after them.", "values": {"net_doping_per_cm3": [1e+18, 1e+19, 1e+20, 1e+21], "seebeck_coefficient_microvolt_per_K": {"300 K": [530, 333, 140, 16], "600 K": [590, 392, 195, 37], "900 K": [395, 422, 228, 58]}, "seebeck_coefficient_with_scattering_by_density_of_states_microvolt_per_K": {"300 K": [511, 316, 138, 2], "600 K": [591, 393, 200, 8], "900 K": [407, 422, 228, 20]}, "seebeck_coefficient_by_axis_microvolt_per_K": {"best conducting": {"300 K": [523, 326, 137, 14], "600 K": [586, 388, 192, 33], "900 K": [546, 420, 223, 51]}, "second": {"300 K": [552, 353, 149, 20], "600 K": [600, 402, 202, 42], "900 K": [375, 431, 237, 64]}, "third": {"300 K": [497, 299, 107, 24], "600 K": [553, 365, 172, 60], "900 K": [-535, 332, 223, 130]}}, "conductivity_over_relaxation_time_1e18_per_ohm_m_s": {"300 K": [0.051, 0.51, 4.9, 37], "600 K": [0.047, 0.47, 4.5, 37], "900 K": [0.06, 0.44, 4.3, 36]}, "conductivity_over_relaxation_time_by_axis_1e18_per_ohm_m_s": {"best conducting": {"300 K": [0.11, 1.1, 9.7, 66], "600 K": [0.094, 0.93, 8.9, 66], "900 K": [0.11, 0.87, 8.4, 65]}, "second": {"300 K": [0.043, 0.43, 4.6, 43], "600 K": [0.044, 0.44, 4.4, 42], "900 K": [0.061, 0.43, 4.3, 41]}, "third": {"300 K": [0.0039, 0.038, 0.3, 1.9], "600 K": [0.0027, 0.027, 0.24, 2.0], "900 K": [0.016, 0.025, 0.22, 2.2]}}, "undoped_seebeck_coefficient_microvolt_per_K": {"600 K": -144, "900 K": -102}, "undoped_seebeck_coefficient_with_scattering_by_density_of_states_microvolt_per_K": {"600 K": -235, "900 K": -60}, "undoped_seebeck_coefficient_by_axis_microvolt_per_K": {"best conducting": {"600 K": 15, "900 K": 88}, "second": {"600 K": -209, "900 K": -151}, "third": {"600 K": -322, "900 K": -346}}, "undoped_conductivity_over_relaxation_time_1e18_per_ohm_m_s": {"600 K": 0.0014, "900 K": 0.044}, "undoped_conductivity_over_relaxation_time_by_axis_1e18_per_ohm_m_s": {"best conducting": {"600 K": 0.0017, "900 K": 0.053}, "second": {"600 K": 0.0014, "900 K": 0.047}, "third": {"600 K": 0.001, "900 K": 0.032}}, "undoped_carriers_of_each_sign_per_cm3": {"600 K": 1.2e+16, "900 K": 4.3e+17}, "fermi_level_below_the_valence_band_top_eV": {"300 K": [-0.1, -0.04, 0.04, 0.38], "600 K": [-0.25, -0.13, 0.01, 0.37], "900 K": [-0.4, -0.23, -0.03, 0.36]}, "conductivity_mass_in_electron_masses": {"300 K": [0.55, 0.55, 0.58, 0.76], "600 K": [0.6, 0.6, 0.62, 0.77], "900 K": [0.64, 0.64, 0.65, 0.78]}, "seebeck_mass_in_electron_masses": {"300 K": [1.3, 1.3, 1.2, 0.54], "600 K": [1.1, 1.1, 0.99, 0.61], "900 K": [0.92, 0.91, 0.87, 0.65]}, "highest_power_factor_over_relaxation_time_1e10_W_per_m_K2_s": {"300 K": 9.9, "600 K": 17, "900 K": 24}, "doping_at_that_power_factor_per_cm3": {"300 K": 7e+19, "600 K": 1e+20, "900 K": 2e+20}, "seebeck_coefficient_at_that_power_factor_microvolt_per_K": {"300 K": 171, "600 K": 175, "900 K": 175}, "gap_of_these_bands_eV": 0.92}, "structure": {"cell": {"a": 16.132, "b": 3.707, "c": 9.63, "beta": 105.05}, "sites": [["Ge", "4i", 0.0682, 0, 0.0923], ["Si", "4i", 0.262, 0, 0.7066], ["Si", "4i", 0.3683, 0, 0.582], ["As", "4i", 0.0388, 0, 0.3325], ["As", "4i", 0.3344, 0, 0.3269], ["As", "4i", 0.3426, 0, 0.9507]], "relaxed_in": "r²SCAN+rVV10", "starting_structure": "a calculated one from the Open Quantum Materials Database"}, "ground_state": {"method": "r²SCAN+rVV10", "program": "dft", "energy_above_hull_meV_per_atom": 0, "magnetic_order": "none"}, "notes_on_the_results": {"notes": ["The undoped crystal's own electrons and holes change the coefficient by 10 μV/K or more up to 10¹⁸ per cm³ at 900 K, and the second set's often at heavier doping and lower temperature too. Those values hang on the gap, and on giving electrons and holes the same relaxation time. r²SCAN usually makes a gap too narrow. HSE06 gives these bands a gap of 1.24 eV.", "The bands have a gap of 0.92 eV, against a gap of 0.93 eV without spin–orbit coupling.", "Within 0.3 eV of their top, the valence bands have maxima at the zone-boundary point k = (1, 0, −0.5) (one valley). Here k is in the reciprocal axes of the conventional cell. Valleys with a barrier of under 15 meV between them count as one. Where two bands cross, the interpolation can make the crossing look like a valley.", "The sums count the calculated bands' states within 1.2 eV of the band edges, with BoltzTraP2's limit on the Fermi function's argument (fd._FD_XMAX) set to 60. For the second set, our script finds the mean squared velocity at each energy in bins of 0.005 meV, on up to eight randomly shifted k-meshes.", "BoltzTraP2 interpolated the bands from 1,154 k-points that symmetry leaves distinct, and misses further points near the edges by about 1 meV. The crystal's lattice planes lie up to 9.3 Å apart, so each k-point near a band edge was put on a line of 12 across the zone, at right angles to those planes. As a check, the sums were repeated with lines of half as many, and with a Fourier series that is smoother from one line to the next, each time with other random shifts. That changes the given tables of Seebeck coefficients and conductivities by 3% or less, with a coefficient's size taken as at least 86 μV/K and at most 500.", "The undoped values hang on the gap, and the coefficient above all on the assumption that electrons and holes have the same relaxation time. At 600 K they hold only for a perfect crystal, since a real one's defects can outnumber so few carriers. At 300 K so few carriers cross the gap that they aren't given.", "The values without an axis are for grains of all orientations side by side. In so low a symmetry the axes are the conductivity's principal ones, which are found anew at each doping and temperature. It can conduct under 5% as well along the third as it does at best, so the coefficient there is of little use, and a few carriers of the other sign can set it.", "The remaining notes are on the crystal's structure and ground state.", "At its size, the gap in r²SCAN+rVV10 is typically 20 to 40% too narrow, by our tests, and can be under half the real one."]}, "run_times": {"this_property": ["r²SCAN single point, 2 runs (12 atoms): 7 s (36 k-points) and 13 s (144 k-points) on 4 vCPUs (AMD EPYC).", "r²SCAN single point with band energies (12 atoms, 36 k-points, bands at 90 k-points): 5 s on 16 vCPUs (AMD EPYC).", "r²SCAN single point with band energies, 2 runs (12 atoms, 36 k-points): 13 s (bands at 32 k-points) and 16 s (bands at 45 k-points) on 4 vCPUs (AMD EPYC).", "r²SCAN+SOC single point with band energies, 3 runs (12 atoms, 36 k-points): from 25 s (bands at 43 k-points) to 52 s (bands at 210 k-points) on 16 vCPUs, summing to 2.0 min.", "r²SCAN+SOC single point with band energies, 3 runs (12 atoms, 36 k-points): from 51 s (bands at 230 k-points) to 2.2 min (bands at 229 k-points) on 16 vCPUs (Intel Xeon), summing to 5.0 min.", "BoltzTraP2, band interpolation and Boltzmann transport, 3 runs (12 atoms, 9 bands): from 11 s (977 irreducible k-points) to 13 s (1,154 irreducible k-points) on 4 vCPUs (AMD EPYC), summing to 35 s.", "BoltzTraP2, band interpolation and search for valleys (12 atoms, 9 bands, 472 irreducible k-points): 3 s on 4 vCPUs (AMD EPYC).", "Together these used 2.0 vCPU-hours."]}}